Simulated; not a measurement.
{"what": "The passage of one Ru atom through monolayer h-BN with no defect, at 2% biaxial tension.", "series": ["Metals through monolayer h-BN with no defect, at 2% biaxial tension (the metal changes)", "Ru through monolayer h-BN with no defect, under biaxial tension (the strain changes)"], "method": "Plane-wave PAW DFT in our DFT code, with a smooth cutoff about 510 eV, Gaussian smearing of 0.01 eV, a dipole correction and a search for lower electronic states at each minimum and top. Structures, and every value that names no other method, are from r²SCAN+rVV10 on Γ alone, at its own lattice constant. The values of HSE06+rVV10, rev-vdW-DF2, RPBE are single points at those structures, and not their own minima or saddles. HSE06's rVV10 has our DFT code's own fitted damping. RPBE has no dispersion. The periodic cell is neutral, with one guest, and the sheet free-standing, with no substrate, metal film or field. Energies are static, with no zero-point or thermal terms, and with collinear spin and no spin–orbit coupling.", "search": "The learned potential PET-MAD-S 1.6 proposed the structures: it dropped the atom on up to ten spots of each face (or of one, where they're alike) and put it at 16 random places in the sheet, all within 2.3 Å of the cell's middle, and relaxed 5 ways through, of which 2 had their minima relaxed in DFT. The minima and tops given here were then relaxed in r²SCAN+rVV10, with every atom free and the cell fixed, the tops by a climbing elastic band. The atom was also dropped on any of the usual sites that those lacked in r²SCAN+rVV10 itself. The path is the lowest over all those hops, which may be joined through copies by symmetry. Hops that looked far lower than the highest weren't climbed. No path was tried on which the atom stays behind in place of one of the sheet's, so a lower route may exist.", "lab_check": "The barriers are unchecked, as we found no measured one for a metal's passage through a known opening. Against related measurements, mostly on supported sheets or bulk crystals, r²SCAN+rVV10 missed two of our marks. Taking a top under the free atom's energy plus 0.3 eV as passable, it gave 4 of 5 reported outcomes (3 of them inferred with DFT's help), but not the only one that was blocked, Au at bilayer silica. For K on graphene it gave a binding 46% (0.46 eV) stronger, and a height just over 7% lower, than those on graphite, against marks of 25% and 7%. It met our marks on 6 bond lengths in graphene's holes (1.2% off on average; 4 are EXAFS fits of N-doped carbon powders) and on adatoms' sites and magnetism (5 of 6 right, but not Co's site).", "known_errors": "The search can miss a lower path or minimum. A second one, with other random starts and twice the effort, moved 5 of 58 random cases' barriers by over 0.1 eV: one down by 0.4 eV (53%), and four up by 8 to 14%. Another learned potential led DFT to a barrier over 0.1 eV lower in 2 of 27 (by 4 to 5%), and to such a deeper minimum in 1 of 28 (by 7% of its binding). Cells about twice as large moved 10 barriers by 0.05 eV on average (1.5% of their mean, but 45% of the smallest), and their binding energies by up to 7%, though the cases that depend most on the k-mesh weren't among them. In 4 cases VASP, on the same structures, differed by up to 0.02 eV in the barrier (at most 8%) and up to 0.13 eV in the binding energy (29% of that one).", "definitions": "A minimum counts if the guest has pulled none of the sheet's atoms from its place, or else only where no other was found. A landing is the lowest such one that an atom dropped from that side relaxed into, which can lie within the sheet, or at which the proposed paths stopped at over 0.5 Å from the middle on that side, if the way from there has the same top. A barrier is the path's top over that landing, so it leaves out the energy to get away again afterwards. The binding energy is the free atom's and the empty sheet's, less that of the deepest minimum that counts, which needn't lie on the path. A height is over the sheet's middle plane, as that lies about the atom. The solid metal is hcp Ru.", "empty_sheet": {"cell": "B36N36", "unstrained_lattice_constant_A": 2.499, "faces_are_alike": true, "widest_straight_channel_radius_to_the_nuclei_A": 1.47, "buckling_A": 0.0, "cell_moment_muB": {"r²SCAN+rVV10": 0.0, "HSE06+rVV10": 0.0, "rev-vdW-DF2": 0.0, "RPBE": 0.0}, "highest_filled_and_lowest_empty_level_from_the_upper_vacuum_eV": {"r²SCAN+rVV10": [-6.12, -0.92], "HSE06+rVV10": [-6.66, -1.05]}}, "free_atom_moment_muB": {"r²SCAN+rVV10": 4.0, "HSE06+rVV10": 4.0, "rev-vdW-DF2": 4.0, "RPBE": 4.0}, "energies": {"barrier_from_above_eV": {"r²SCAN+rVV10": 5.29, "HSE06+rVV10": 5.69, "rev-vdW-DF2": 5.03, "RPBE": 5.09}, "binding_energy_eV": {"r²SCAN+rVV10": 1.07, "HSE06+rVV10": 0.98, "rev-vdW-DF2": 1.33, "RPBE": 0.53}, "top_over_the_free_atom_eV": {"r²SCAN+rVV10": 4.21, "HSE06+rVV10": 4.71, "rev-vdW-DF2": 3.7, "RPBE": 4.56}, "deepest_minimum_over_the_solid_metal_eV": {"r²SCAN+rVV10": 5.6}, "top_over_the_solid_metal_eV": {"r²SCAN+rVV10": 10.89}}, "agreement": {"barrier_from_above": "The 4 functionals span 0.66 eV (12% of r²SCAN+rVV10's value), and agree on the sign.", "binding_energy": "The 4 functionals span 0.80 eV (75% of r²SCAN+rVV10's value), and agree on the sign.", "top_over_the_free_atom": "The 4 functionals span 1.01 eV (24% of r²SCAN+rVV10's value), and agree on the sign."}, "rates": {"about": "log₁₀ of the passages a second of an atom at the upper landing, by Arrhenius's law with an assumed, and not calculated, attempt frequency of 10¹³ per second. It leaves out getting away on the far side, and the atom's leaving by easier ways.", "at_100_C": {"r²SCAN+rVV10": -58.4, "HSE06+rVV10": -63.8, "rev-vdW-DF2": -54.9, "RPBE": -55.7, "spread_in_decades": 8.9}, "at_400_C": {"r²SCAN+rVV10": -26.6, "HSE06+rVV10": -29.6, "rev-vdW-DF2": -24.7, "RPBE": -25.1, "spread_in_decades": 4.9}}, "landing_from_above": {"height_A": 1.77, "nearest_neighbours_A": {"B": [2.28, 2.28, 2.29], "N": [2.35, 2.35, 2.35]}, "guest_hirshfeld_moment_muB": 1.85, "guest_bader_charge_e": 0.25, "largest_move_of_a_sheet_atom_A": 0.07, "cell_moment_muB": {"r²SCAN+rVV10": 2.0, "HSE06+rVV10": 2.0, "rev-vdW-DF2": 2.0, "RPBE": 2.0}, "highest_filled_and_lowest_empty_level_from_the_upper_vacuum_eV": {"r²SCAN+rVV10": [-4.2, -2.76], "HSE06+rVV10": [-4.87, -2.48]}}, "top_of_the_path": {"height_A": 0.16, "nearest_neighbours_A": {"B": [1.91, 2.0, 2.43], "N": [1.95, 2.13]}, "guest_hirshfeld_moment_muB": 1.47, "guest_bader_charge_e": 0.3, "sheet_bonds_opened": ["B–N from 1.47 to 3.41 Å", "B–N from 1.47 to 3.01 Å"], "largest_move_of_a_sheet_atom_A": 1.96, "cell_moment_muB": {"r²SCAN+rVV10": 2.0, "HSE06+rVV10": 2.0, "rev-vdW-DF2": 2.0, "RPBE": 2.0}, "highest_filled_and_lowest_empty_level_from_the_upper_vacuum_eV": {"r²SCAN+rVV10": [-4.79, -3.33], "HSE06+rVV10": [-5.39, -2.87]}, "energy_of_bending_the_sheet_alone_eV": 10.94}, "path": {"about": "From above to below, in r²SCAN+rVV10. Energies count from the landing from above, and the images' include the smearing's entropy.", "steps": [{"minimum_eV": 0.0, "height_A": 1.77, "nearest_neighbours_A": {"B": [2.28, 2.28, 2.29], "N": [2.35, 2.35, 2.35]}}, {"hop": "climbed", "top_eV": 4.01, "images_height_A": [1.77, 1.82, 1.81, 1.42, 1.16], "images_eV": [0.0, 0.16, 1.57, 4.01, 3.8], "images_cell_moment_muB": [2.0, 2.0, 2.0, 0.0, 0.0]}, {"minimum_eV": 3.8, "height_A": 1.16, "nearest_neighbours_A": {"B": [1.92, 2.01, 2.41], "N": [1.93, 2.0]}}, {"hop": "climbed", "top_eV": 5.29, "images_height_A": [1.16, 1.07, 0.71, 0.16, -0.8, -1.41, -1.72, -1.79, -1.77], "images_eV": [3.8, 3.86, 4.5, 5.29, 5.03, 4.3, 1.25, 0.28, 0.0], "images_cell_moment_muB": [0.0, 0.0, 0.0, 2.0, 2.0, 2.0, 2.0, 2.0, 2.0]}, {"minimum_eV": 0.0, "height_A": -1.77, "nearest_neighbours_A": {"B": [2.28, 2.28, 2.29], "N": [2.35, 2.35, 2.35]}}], "higher_paths_tops_eV": [6.88]}, "structures": {"about": "Cartesian positions in Å, from r²SCAN+rVV10, of the guest and of 24 of the sheet's atoms about its way.", "cell": [[15.296, 0.0, 0.0], [-7.648, 13.247, 0.0], [0.0, 0.0, 14.0]], "empty": ["B 0.00 1.47 0.00", "N 1.27 0.74 0.00", "B -1.27 3.68 0.00", "N 0.00 2.94 0.00", "B 2.55 -2.94 0.00", "B 1.27 -0.74 0.00", "N 2.55 -1.47 0.00", "B 2.55 1.47 0.00", "N 3.82 0.74 0.00", "B 1.27 3.68 0.00", "N 2.55 2.94 0.00", "B 3.82 -0.74 0.00", "N -3.82 0.74 0.00", "B -2.55 -2.94 0.00", "N -1.27 -3.68 0.00", "B -3.82 -0.74 0.00", "N -2.55 -1.47 0.00", "B -2.55 1.47 0.00", "N -1.27 0.74 0.00", "N -2.55 2.94 0.00", "B 0.00 -2.94 0.00", "N 1.27 -3.68 0.00", "B -1.27 -0.74 0.00", "N 0.00 -1.47 0.00"], "landing_from_above": ["Ru 0.00 0.00 1.75", "B 0.00 1.49 0.02", "N 1.29 0.74 -0.07", "B -1.27 3.69 0.00", "N 0.00 2.97 0.01", "B 2.56 -2.95 0.00", "B 1.29 -0.75 0.02", "N 2.57 -1.48 0.01", "B 2.56 1.48 -0.01", "N 3.83 0.74 0.00", "B 1.27 3.69 0.00", "N 2.55 2.95 0.00", "B 3.83 -0.74 0.00", "N -3.83 0.74 0.00", "B -2.56 -2.95 0.00", "N -1.28 -3.69 0.00", "B -3.83 -0.74 0.00", "N -2.57 -1.48 0.01", "B -2.56 1.48 -0.02", "N -1.29 0.74 -0.07", "N -2.55 2.95 0.00", "B 0.00 -2.96 -0.01", "N 1.28 -3.69 0.00", "B -1.29 -0.74 0.02", "N 0.00 -1.49 -0.07"], "top_of_the_path": ["Ru 0.19 0.72 0.50", "B 0.62 2.17 1.66", "N 1.74 1.40 1.78", "B -1.26 3.70 0.33", "N 0.09 3.19 0.81", "B 2.53 -2.99 -0.08", "B 1.19 -0.94 -0.03", "N 2.51 -1.52 0.01", "B 2.69 1.65 0.72", "N 3.81 0.75 0.30", "B 1.36 3.82 0.30", "N 2.60 3.05 0.21", "B 3.77 -0.72 0.15", "N -3.87 0.69 -0.16", "B -2.60 -3.02 -0.25", "N -1.32 -3.75 -0.25", "B -3.88 -0.78 -0.22", "N -2.64 -1.57 -0.31", "B -2.57 1.40 -0.20", "N -1.44 0.58 -0.56", "N -2.49 2.89 0.09", "B -0.04 -3.05 -0.27", "N 1.25 -3.74 -0.16", "B -1.40 -0.85 -0.45", "N -0.07 -1.60 -0.38"]}, "run_times": ["relaxation with r²SCAN+rVV10 in our DFT code (2 atoms): 4 s on 8 vCPUs (AMD EPYC).", "starting structures, relaxed by the learned potential PET-MAD-S 1.6 (72 atoms): 57 s on 4 vCPUs (AMD EPYC).", "r²SCAN+rVV10 relaxations in our DFT code, with searches for lower electronic states, 11 runs (72 to 73 atoms): 24 to 627 s each on 16 vCPUs (AMD EPYC).", "a search for resting places and paths, by the learned potential PET-MAD-S 1.6 (73 atoms): 567 s on 8 vCPUs (AMD EPYC).", "r²SCAN+rVV10 climbing elastic band in our DFT code, with a search for lower electronic states at its top, 3 runs (73 atoms): 631 to 1,885 s each on 16 vCPUs (AMD EPYC).", "single points in our DFT code, with searches for lower electronic states, by r²SCAN+rVV10, rev-vdW-DF2, RPBE, 4 runs (1 to 73 atoms): 44 to 153 s each on 16 vCPUs (AMD EPYC).", "HSE06+rVV10 single point in our DFT code, started from r²SCAN+rVV10's, with searches for lower electronic states, 4 runs (1 to 73 atoms): 16 to 21 s each on one H200.", "single points in our DFT code, with searches for lower electronic states, by r²SCAN+rVV10 (72 atoms): 65 s on 16 vCPUs (AMD EPYC).", "r²SCAN+rVV10 relaxation of the solid metal in our DFT code (2 atoms): 12 s on 8 vCPUs (AMD EPYC)."]}